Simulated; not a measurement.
{"formula": "Mg6IrZn5", "space_group": "P2/m", "property": "electric field gradients and quadrupole couplings", "method": {"name": "r²SCAN", "program": "dft", "known_error": "These runs use's own PAW data, which differ from the ground state's."}, "notes": ["The gradients are for atoms at rest. Vzz is the tensor's principal value of largest size. A coupling is the size of eQVzz/h, for the isotope's tabulated quadrupole moment Q (Stone, IAEA, INDC(NDS)-0833, 2021). A site's number counts its element's sites in the structure's order.", "Spin–orbit coupling is left out, which can move the gradients at and beside Ir. In our tests it moved some heavy elements' by next to nothing, and Bi's in Bi₂Se₃ by over half."], "caution": "Some of these results are doubtful; see the notes after them.", "values": {"sites": {"Mg1": {"Vzz_1e21_V_per_m2": -1.11, "asymmetry": 1.0, "isotope": "25Mg", "quadrupole_coupling_size_MHz": 5.32, "highest_NQR_line_MHz": 1.41}, "Mg2": {"Vzz_1e21_V_per_m2": -1.23, "asymmetry": 0.11, "isotope": "25Mg", "quadrupole_coupling_size_MHz": 5.92, "highest_NQR_line_MHz": 1.77}, "Ir": {"Vzz_1e21_V_per_m2": -7.04, "asymmetry": 0.5, "Vzz_axis": "towards a neighbouring Zn", "isotope": "191Ir", "quadrupole_coupling_size_MHz": 139, "highest_NQR_line_MHz": 72.3}, "Zn1": {"Vzz_1e21_V_per_m2": -4.82, "asymmetry": 0.21, "isotope": "67Zn", "quadrupole_coupling_size_MHz": 14.2, "highest_NQR_line_MHz": 4.23}, "Zn2": {"Vzz_1e21_V_per_m2": -4.41, "asymmetry": 0.17, "isotope": "67Zn", "quadrupole_coupling_size_MHz": 13.0, "highest_NQR_line_MHz": 3.88}, "Zn3": {"Vzz_1e21_V_per_m2": -1.52, "asymmetry": 0.22, "isotope": "67Zn", "quadrupole_coupling_size_MHz": 4.47, "highest_NQR_line_MHz": 1.33}}}, "structure": {"cell": {"a": 4.785, "b": 6.018, "c": 7.242, "beta": 106.54}, "sites": [["Mg", "2i", 0, 0.2408, 0], ["Mg", "4o", 0.2656, 0.2437, 0.6747], ["Ir", "1d", 0.5, 0, 0], ["Zn", "1e", 0.5, 0.5, 0], ["Zn", "2m", 0.2608, 0, 0.329], ["Zn", "2n", 0.2506, 0.5, 0.3452]], "relaxed_in": "r²SCAN", "starting_structure": "a calculated one from the Alexandria database"}, "ground_state": {"method": "r²SCAN", "program": "dft", "energy_above_hull_meV_per_atom": 73, "magnetic_order": "none"}, "notes_on_the_results": {"notes": ["By Löwdin's projections in the DFT code, Ir's d orbitals hold 8.76 electrons, and dxy + dx²−y² − (dxz + dyz)/2 − dz² is +0.05, with z along the axis of Vzz. These counts move charge from anions to cations, so they compare only between sites with like neighbours, and to about 0.03 electron. A positive imbalance makes Vzz more positive, but uneven p orbitals, which aren't counted, often outweigh it.", "The gradient at Ir is less sure than the known error says.", "At Mg1, Mg2, Zn1, Zn2 and Zn3, a coarser mesh of k-points may change the gradient by up to a quarter, or by 0.04 × 10²¹ V/m² where it is small.", "Where the asymmetry is near 1, Vzz's sign and axis say little."]}, "run_times": {"this_property": ["r²SCAN single point with electric field gradients (12 atoms, 924 k-points): 2.7 min on 4 vCPUs (Intel Xeon).", "r²SCAN single point with electric field gradients on a coarser k-mesh as a check (12 atoms, 440 k-points): 88 s on 4 vCPUs (Intel Xeon).", "r²SCAN single point (12 atoms, 432 k-points): 22 s on 16 vCPUs (AMD EPYC).", "Together these used 23 vCPU-minutes."]}}